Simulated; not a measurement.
{"formula": "Pd2PbBi", "space_group": "Cmc2_1", "property": "plasma frequency and Fermi velocity", "method": {"name": "r²SCAN", "program": "The DFT code and BoltzTraP2 26.3.1", "known_error": "In our tests on 28 metals, its plasma frequencies missed the measured ones by 13% in the median and were mostly too high, most of all in the magnets Fe and FeSn, at 1.7 and 2.6 times the measured."}, "notes": ["BoltzTraP2 interpolated the bands from 785 irreducible k-points. The sums over the Fermi surface are at 300 K, without spin–orbit coupling. The plasma frequency is Drude's, unscreened. All electrons are taken to have one mean free path λ, which isn't calculated. Correlations that make electrons heavier are left out."], "caution": "The crystal's structure or ground state is in some doubt; see the notes after the results.", "structure": {"cell": {"a": 8.734, "b": 7.281, "c": 10.649}, "sites": [["Pd", "4a", 0, 0.0839, 0], ["Pd", "4a", 0, 0.3285, 0.4958], ["Pd", "8b", 0.2457, 0.3769, 0.6693], ["Pb", "4a", 0, 0.1207, 0.731], ["Pb", "4a", 0, 0.3663, 0.2243], ["Bi", "8b", 0.2264, 0.3775, 0.9464]], "relaxed_in": "r²SCAN", "starting_structure": "a calculated one from the Materials Project"}, "values": {"plasma_frequency_eV": 3.86, "rms_fermi_velocity_1e5_m_per_s": 5.75, "resistivity_times_mean_free_path_1e-16_ohm_m2": 20.8, "lowest_plasma_frequency_eV": 3.48, "highest_plasma_frequency_eV": 4.15, "resistivity_times_mean_free_path_along_best_axis_1e-16_ohm_m2": 18.9, "resistivity_times_mean_free_path_along_worst_axis_1e-16_ohm_m2": 25.0}, "ground_state": {"method": "r²SCAN", "program": "dft", "energy_above_hull_meV_per_atom": 16, "magnetic_order": "none"}, "notes_on_the_results": {"notes": ["The plasma frequency is 4.15 eV along a, 3.94 along b and 3.48 along c, with a root mean square of 3.86. On their own k-mesh, these sums have 0.37 states per eV and atom at the Fermi level.", "The resistivity times λ is 18.9 × 10⁻¹⁶ Ω m² along b, 19.4 along a and 25.0 along c, with a harmonic mean of 20.8.", "The remaining notes are on the crystal's structure and ground state.", "The crystal lies 16 meV per atom above another structure of this formula, one built by analogy with a form of Pd₂SnBi, in space group Pmmn."]}, "run_times": {"this_property": ["r²SCAN single point with band energies, 7 runs (16 atoms, 144 k-points): from 17 s (bands at 55 k-points) to 2.2 min (bands at 320 k-points) on 16 vCPUs, summing to 8.9 min.", "BoltzTraP2, band interpolation and Boltzmann transport, 4 runs (16 atoms, 8 bands): from 3 s (55 irreducible k-points) to 7 s (785 irreducible k-points) on 4 vCPUs, summing to 21 s.", "Together these used 2.4 vCPU-hours."]}}